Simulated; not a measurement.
{"formula": "Mg4TeSe3", "space_group": "R3m", "property": "band gap under pressure", "method": {"name": "r²SCAN+rVV10, from cells of slightly less and more volume with the shape and atoms relaxed, at 0 K", "program": "dft", "known_error": "In our tests of r²SCAN on nine mostly stiff crystals without moments, the gap's dE/d ln V was on average 1.0 eV from the measured one and its dE/dP 7 meV per GPa, though a soft crystal's error per GPa can be many times that."}, "notes": ["The slopes leave out spin–orbit coupling, which can change them.", "The remaining notes are on the crystal's structure and ground state.", "The gap in r²SCAN+rVV10 is typically 20 to 30% too narrow, by our tests.", "With spin–orbit coupling a gap in r²SCAN+rVV10 is usually too narrow, so it needn't be nearer the real one than the gap without."], "structure": {"cell": {"a": 4.278, "c": 42.023}, "sites": [["Mg", "3a", 0, 0, 0], ["Mg", "3a", 0, 0, 0.2403], ["Mg", "3a", 0, 0, 0.4936], ["Mg", "3a", 0, 0, 0.7467], ["Te", "3a", 0, 0, 0.3065], ["Se", "3a", 0, 0, 0.0611], ["Se", "3a", 0, 0, 0.5547], ["Se", "3a", 0, 0, 0.8078]], "relaxed_in": "r²SCAN+rVV10", "starting_structure": "a calculated one, made by putting other elements into a structure from the Materials Project or the Crystallography Open Database and relaxing it with the learned potential PET-OMat"}, "values": {"gap_slope_with_pressure_meV_per_GPa": 54.4, "gap_slope_with_log_volume_eV": -2.55, "least_direct_gap_slope_with_log_volume_eV": -2.55, "hydrostatic_bulk_modulus_GPa": 46.9}, "ground_state": {"method": "r²SCAN+rVV10", "program": "dft", "energy_above_hull_meV_per_atom": 37, "band_gap_eV": 2.17, "band_gap_with_spin_orbit_eV": 1.9, "magnetic_order": "none"}, "notes_on_the_results": {"notes": ["With 2% less and more volume (steps of 0.02 in ln V), and the shape and atoms relaxed, the pressure changes by +0.98 and −0.90 GPa, which is a bulk modulus of 46.9 GPa. Each 1% of volume changes a by 0.34% and c by 0.32%.", "The r²SCAN+rVV10 gap changes by +52 meV when squeezed and by −50 meV when stretched, so dE/d ln V is −2.55 eV and dE/dP is 54.4 meV per GPa.", "The gap stays direct, so the least direct gap has nearly the same slope."]}, "run_times": {"this_property": ["r²SCAN+rVV10 relaxation in a fixed cell, 5 runs (8 atoms, 196 k-points): from 7 s (2 steps) to 16 s (4 steps) on 16 vCPUs, summing to 51 s.", "r²SCAN+rVV10 single point with band energies, 3 runs (8 atoms, 49 k-points, bands at 25 k-points): 9 s each on 4 vCPUs (AMD EPYC), summing to 27 s.", "Together these used 15 vCPU-minutes."]}}